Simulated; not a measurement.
{"formula": "Al2GeO4(OH)2", "space_group": "C2/c", "property": "large polarons", "method": {"name": "r²SCAN, by Fröhlich's model and Feynman's solution of it, from the band masses, the Born charges and the vibrations at Γ", "program": "dft", "known_error": "In our tests on six simple semiconductors and halides, the electrons' coupling lay within 20% of the value that follows from measurements in five (listed by Devreese, arXiv:cond-mat/0004497) and was half of it in CuCl (whose measured phonon we took from memory), and holes, edges of d or f bands and compounds of Pb, Bi or Po weren't tested."}, "notes": ["Masses are in electron masses, at the polar phonons' energy from each band edge, and α is the Fröhlich coupling. The model leaves out short-range forces, which can trap a carrier whatever its α.", "Here k is in the reciprocal vectors of the cell that is given.", "The remaining notes are on the crystal's structure and ground state.", "The gap in r²SCAN is typically 20 to 30% too narrow, by our tests."], "values": {"electron_frohlich_coupling": 1.71, "electron_polaron_binding_meV": 163, "electron_polaron_mass_m_e": 0.64, "hole_frohlich_coupling": null, "hole_polaron_binding_meV": null, "hole_polaron_mass_m_e": null, "mean_longitudinal_polar_phonon_meV": 93}, "structure": {"cell": {"a": 5.324, "b": 8.405, "c": 8.954, "beta": 102.29}, "sites": [["Al", "8f", 0.0774, 0.134, 0.4139], ["Ge", "4e", 0, 0.778, 0.25], ["O", "8f", 0.0701, 0.0921, 0.91], ["O", "8f", 0.0955, 0.3492, 0.4594], ["O", "8f", 0.2284, 0.1552, 0.2376], ["H", "8f", 0.0664, 0.4039, 0.0505]], "relaxed_in": "r²SCAN", "starting_structure": "a calculated one from the Materials Project"}, "ground_state": {"method": "r²SCAN", "program": "dft", "energy_above_hull_meV_per_atom": 7, "magnetic_order": "none"}, "notes_on_the_results": {"notes": ["ε∞ is 2.95 and ε₀ is 7.64, and 1/ε∞ − 1/ε₀, as a mean over directions, is 0.206. The longitudinal polar modes that screen most lie between 55 and 121 meV.", "Electrons, at Γ: the conductivity mass is 0.47, and α uses ⟨√m⟩² = 0.45. Summed over the polar modes, α is 1.71, and with a mean phonon of 93 meV the length √(ħ/2mω) is 9.5 Å. The polaron is bound by 163 meV, and its mass is 0.64.", "Holes, at a point near k = (0.12, 0.53, 0.19): the conductivity mass is 14, and α uses ⟨√m⟩² = 11. Summed over the polar modes, α is 8.38, and with a mean phonon of 94 meV the length √(ħ/2mω) is 1.9 Å. The polaron is bound by 970 meV, and its mass is 810. With the band's anisotropy, the coupling adds to the polaron's mass, to first order, as α = 10.22 would in a round band. By direction and band, the masses run from about 4.8 to 47 or more, so one mass stands for them only roughly. The polaron's binding and mass are unsure, since so strongly coupled a carrier may well trap itself and hop, which a large polaron's model doesn't describe. Many carriers would lie further from the edge than the band was followed, so the conductivity mass and the polaron's mass are rough. None of these numbers for the holes counts as a value, since in some directions their band turns back short of the energy at which its mass is fitted, so that the fitted masses jump from one direction to the next, and since in r²SCAN another valley at a point near k = (0.03, 0.16, −0.46), or a flat stretch of the band, lies within 0.05 eV of their edge, and the model leaves that out.", "Each band within 0.12 eV of an edge is calculated out to 0.4 Å⁻¹ from it, and interpolated smoothly between the calculated directions. The conductivity mass is from the carriers' mean squared speed in those bands, by Boltzmann's weights. Their kT is set to two fifths of the phonons' energy, so that a parabolic band's current would be carried at that energy.", "For the coupling and the range of masses, a band is taken as a parabola in each direction, which understates α and the polaron's mass where it flattens further out. Where it doesn't reach the phonons' energy, the parabola is fitted where it comes nearest to that, and is rough. In the coupling, a split-off band counts by its Boltzmann factor at 300 K, or is left out if it's over 0.04 eV away and flat in some direction. A polaron's mass is the conductivity mass times the factor that Feynman's whole solution gives for the ellipsoid that best fits its band."]}, "run_times": {"this_property": ["r²SCAN DFPT Γ-point phonons, permittivity and Born charges with their ground state (22 atoms, 48 k-points, further k-points of its own for the field's response): 24 s on 16 vCPUs (AMD EPYC).", "r²SCAN single point with band energies, 2 runs (22 atoms, 48 k-points): 8 s (bands at 105 k-points) and 15 s (bands at 393 k-points) on 16 vCPUs (AMD EPYC).", "r²SCAN single point with band energies, 3 runs (22 atoms, 48 k-points): from 7 s (bands at 1 k-point) to 14 s (bands at 15 k-points) on 4 vCPUs, summing to 31 s.", "Together these used 15 vCPU-minutes."]}}